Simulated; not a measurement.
{"formula": "GaAlN2", "space_group": "P-4m2", "property": "elastic stiffness", "method": {"name": "r²SCAN, from the stresses under strains of about 1% with the atoms relaxed, at 0 K", "program": "dft", "known_error": "In our tests of r²SCAN on semiconductors and insulators without moments, the bulk modulus was typically 6% from the measured one (167 crystals), and the shear modulus 4%, mostly too high (57)."}, "notes": ["The constants are the independent ones, in Voigt's notation, with x along a and y in the plane of a and b.", "The first three moduli are a polycrystal's, as Hill's means of Reuss's and Voigt's bounds, and they give the sound speeds and the Debye temperature. The hydrostatic bulk modulus is a single crystal's, in the limit of zero pressure. The minimum conductivity is Cahill's estimate of what vibrations alone would carry in the same solid fully disordered, at high temperature, and isn't the crystal's.", "An elastically stable crystal can still have unstable vibrations.", "The remaining notes are on the crystal's structure and ground state.", "The gap in r²SCAN is typically 20 to 30% too narrow, by our tests."], "caution": "The crystal's structure or ground state is in some doubt; see the notes after the results.", "values": {"bulk_modulus_GPa": 204, "shear_modulus_GPa": 121, "young_modulus_GPa": 304, "poisson_ratio": 0.25, "elastically_stable": true, "elastic_constants_GPa": {"C11": 406, "C12": 49.7, "C13": 157, "C33": 292, "C44": 175, "C66": 70.6}, "density_g_per_cm3": 4.75, "hydrostatic_bulk_modulus_GPa": 204, "bulk_modulus_bounds_GPa": [204, 204], "shear_modulus_bounds_GPa": [109, 134], "universal_anisotropy_index": 1.1, "bulk_over_shear_modulus": 1.68, "young_moduli_along_x_y_z_GPa": [318, 318, 184], "linear_compressibilities_along_x_y_z_per_TPa": [1.61, 1.61, 1.69], "longitudinal_sound_speed_km_per_s": 8.77, "transverse_sound_speed_km_per_s": 5.05, "mean_sound_speed_km_per_s": 5.61, "debye_temperature_K": 754, "minimum_lattice_thermal_conductivity_W_per_m_K": 2.1}, "structure": {"cell": {"a": 3.139, "c": 4.423}, "sites": [["Ga", "1a", 0, 0, 0], ["Al", "1c", 0.5, 0.5, 0.5], ["N", "2g", 0, 0.5, 0.2609]], "relaxed_in": "r²SCAN", "starting_structure": "a calculated one from the Open Quantum Materials Database"}, "ground_state": {"method": "r²SCAN", "program": "dft", "energy_above_hull_meV_per_atom": 16, "magnetic_order": "none"}, "notes_on_the_results": {"notes": ["The remaining notes are on the crystal's structure and ground state.", "Another structure of this formula, one from the Materials Project in space group P3m1, lies 8 meV per atom below the crystal."]}, "run_times": {"this_property": ["r²SCAN relaxation in a fixed cell for the elastic constants, 4 runs (4 atoms, 392 k-points): from 12 s (3 steps) to 19 s (4 steps) on 4 vCPUs (Intel Xeon), summing to 61 s."]}}